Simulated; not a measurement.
{"formula": "Ni5GeTe2", "space_group": "I4/mmm", "property": "one free layer's structure and bands, and the energy to peel it off the crystal", "method": {"name": "r²SCAN+rVV10", "program": "dft", "known_error": "Layers with moments or a Hubbard U are all but untested against measurement, and in our tests of r²SCAN+rVV10 on others its exfoliation energies lay within the wide scatter of measurements for three crystals and 35% under the one measurement for a fourth, and of gapless layers only graphene has been compared, whose work function it put 0.3 eV too low."}, "notes": ["The layer's values leave out spin–orbit coupling.", "The free layer keeps the order of spins that it has within the crystal, and no other was tried.", "r²SCAN can give a metal moments that the real one lacks, so the layer's may be false, and so may the bands that it has with them.", "The shortest contact between the crystal's layers is Te–Te.", "The layer was relaxed with about 14 Å of vacuum between its images, keeping its symmetry, and wasn't tested for distortions or unstable vibrations. Its cell is converged to about 0.3% by its stress, with any steps made between relaxations in fixed cells.", "The space group and the ground state are the bulk crystal's, as are the sizes of the errors in the later notes, though their warnings about the method hold for the layer too."], "caution": "The crystal's structure or ground state is in some doubt; see the notes after the results.", "structure": {"free_layer": {"layer_group_in_its_standard_setting": "p4/mmm", "cell": {"a": 3.631, "b": 3.631, "gamma": 90.0}, "columns": ["element", "x", "y", "height_Å", "moment_within_its_sphere_μB"], "atoms": [["Ni", 0.0, 0.5, -1.671, -0.18], ["Ni", 0.5, 0.0, -1.671, -0.18], ["Ni", 0.0, 0.0, 0.0, 0.0], ["Ni", 0.0, 0.5, 1.671, 0.18], ["Ni", 0.5, 0.0, 1.671, 0.18], ["Ge", 0.5, 0.5, 0.0, 0.0], ["Te", 0.0, 0.0, -3.372, -0.02], ["Te", 0.0, 0.0, 3.372, 0.02]], "relaxed_in": "r²SCAN+rVV10"}, "bulk_crystal": {"cell": {"a": 3.64, "c": 19.217}, "sites": [["Ni", "2a", 0, 0, 0], ["Ni", "8g", 0, 0.5, 0.0868], ["Ge", "2b", 0, 0, 0.5], ["Te", "4e", 0, 0, 0.175]], "relaxed_in": "r²SCAN+rVV10", "starting_structure": "a guess, made by putting other elements into another crystal's structure, and relaxing or resizing it with learned potentials"}}, "values": {"exfoliation_energy_meV_per_Å2": 29.6, "exfoliation_energy_meV_per_atom": 49, "layer_band_gap_eV": 0.0, "layer_states_at_fermi_level_per_eV_per_atom": 0.52, "layer_work_function_eV": 4.22, "layer_magnetic_order": "antiferromagnetic", "layer_thickness_between_outermost_nuclei_Å": 6.74, "layer_strain_when_freed_percent": -0.3, "layer_spacing_in_the_crystal_Å": 9.61, "shortest_contact_between_layers_Å": 3.87}, "ground_state": {"method": "r²SCAN+rVV10", "program": "dft", "energy_above_hull_meV_per_atom": 0, "magnetic_order": "antiferromagnetic", "kind_of_order_is_decided_in_this_method": false}, "notes_on_the_results": {"notes": ["The remaining notes are on the crystal's structure and ground state.", "The magnetic order is undecided, since the lowest states are too close to rank with confidence. Only some starts reach its moments, and DFT often gives such a metal moments that the real one lacks, so this one's may not be real.", "The moments vanish in a run with spin–orbit coupling, so the magnetic order that is given may exist only without it."]}, "run_times": {"this_property": ["r²SCAN+rVV10 single point, 2 runs (8 atoms, 1,575 k-points, spin-polarised): 60 s to 1.9 min each on 16 vCPUs (AMD EPYC).", "r²SCAN+rVV10 single point, 2 runs (8 atoms, 225 k-points, spin-polarised, cell with vacuum): 37 to 44 s each on 4 vCPUs (AMD EPYC).", "r²SCAN+rVV10 relaxation in a fixed cell, 3 runs (8 atoms, 225 k-points, spin-polarised, cell with vacuum): from 19 s to 24 s (both of those: 4 steps) on 16 vCPUs (AMD EPYC), summing to 64 s.", "r²SCAN+rVV10 single point with band energies (8 atoms, 225 k-points, bands at 100 k-points, spin-polarised, cell with vacuum): 32 s on 16 vCPUs (AMD EPYC).", "Together these used 78 vCPU-minutes."]}}